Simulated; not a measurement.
{"formula": "Ti4Co5Al", "space_group": "P4/mmm", "property": "magnetic moments under pressure", "method": {"name": "r²SCAN, from cells of slightly less and more volume with the shape and atoms relaxed, at 0 K", "program": "dft", "known_error": "In our tests of r²SCAN on three strongly magnetic metals, the net moment's fall with pressure was within 12% of the measured one in two of them, but three times too small in YFe₂, and in 29 crystals whose d ln m/d ln V was 1 or more, another meta-GGA found no magnetic order in half, and typically differed by a factor of two in the rest."}, "notes": ["The remaining notes are on the crystal's structure and ground state.", "r²SCAN puts the magnetic metals Cr, Fe and Co too low in energy beside many of their compounds, so one that has been made can seem unstable, most of all where that element is among its competing phases.", "r²SCAN can give a metal moments that are too large, or that the real one lacks, and can choose the wrong order."], "structure": {"cell": {"a": 2.963, "c": 14.775}, "sites": [["Ti", "2g", 0, 0, 0.1022], ["Ti", "2g", 0, 0, 0.3066], ["Co", "1c", 0.5, 0.5, 0], ["Co", "2h", 0.5, 0.5, 0.2033], ["Co", "2h", 0.5, 0.5, 0.4019], ["Al", "1b", 0, 0, 0.5]], "relaxed_in": "r²SCAN", "starting_structure": "a calculated one from the Alexandria database"}, "values": {"log_moment_slope_with_log_volume": 2.11, "hydrostatic_bulk_modulus_GPa": 164}, "ground_state": {"method": "r²SCAN", "program": "dft", "energy_above_hull_meV_per_atom": 43, "magnetic_order": "ferromagnetic"}, "notes_on_the_results": {"notes": ["With 2% less and more volume (steps of 0.02 in ln V), and the shape and atoms relaxed, in the same magnetic order, the pressure changes by +3.41 and −3.14 GPa, which is a bulk modulus of 164 GPa. Each 1% of volume changes a by 0.34% and c by 0.32%.", "The integral of the spin density's size, which is 0.86 μB per atom, changes by −4.28% when squeezed and by +4.18% when stretched, so d ln m/d ln V is 2.11. The net moment changes by −0.023 and +0.025 μB per formula unit."]}, "run_times": {"this_property": ["r²SCAN relaxation in a fixed cell, 5 runs (10 atoms, 676 k-points, spin-polarised): from 12 s (3 steps) to 35 s (4 steps) on 16 vCPUs, summing to 2.1 min."]}}